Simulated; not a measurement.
{"material": "amorphous SiO₂/largely crystalline HfO₂ with an oxide layer of 50% Al and 50% Ti, at 3.6×10¹⁴ cations/cm²", "family": "thinner and thicker dipole layers between amorphous silica and largely crystalline hafnia", "design": {"dopant": "Al", "codopant": "Ti", "share": 50, "cations": 4}, "added_cations_1e14_per_cm2": {"Al": 1.81, "Ti": 1.81}, "method": "Learned potentials made this structure. NEP89 quenched the two films, and PET-MAD relaxed them, and then, with every mass set to 25 u, melted the middle of the stack at 5000 K, held it at 3200 K for 4.5 ps, cooled it to 1400 K in 9 ps and then to 100 K, and relaxed it. r²SCAN at 500 eV (PAW, Γ point, dipole correction) then relaxed it for up to 12 steps, towards 0.12 eV/Å. Atoms tagged 0 stayed where the potentials put them, and those tagged 2 moved as one body. The undoped stacks' and crystalline oxides' values were calculated beforehand in the DFT code, with the same PAW files. A threshold shift is the vacuum step of a blank, which is the same stack with a layer of HfO₂, less this stack's. The blank's layer has as many cations as this one. What HSE06 adds to the blank is taken from a blank with eight. No cell was tested for whether bonds still join the silica to the hafnia.", "check_against_measurements": "At this dose the method failed its check. With La, Al and Y, mean shifts from the blank were 0.165 V off, where predicting no shift gives 0.166, though the three came out in the measured order. From the stack with no layer, which wasn't the check's zero, they were 0.05 V off. The measured values were interpolated or scaled from other doses, and the other elements and quantities are unchecked at this one. Measured with Al alone, in other stacks: +40 mV for each 10¹⁴/cm² (Suarez-Segovia et al., IEEE Electron Device Letters), and +0.12 V for 0.56 nm of its oxide (Zheng et al., IEEE Transactions on Electron Devices, 2022). Measured with Ti alone, in other stacks: about +0.25 V for 1 nm of its oxide (Maeng et al., Applied Physics Letters 96, 082905, 2010).", "limits": "There is no silicon channel, gate metal or fixed charge, and the layer was put at the interface by hand. The potentials have no explicit long-range electrostatics. PET-MAD's energies favour large dipoles more than r²SCAN's do, so it probably exaggerates differences between layers. The slab's free faces can set its gap. The melt's height is fixed by an assumed volume for each oxide, which the added thickness mostly repeats.", "note": "This is one small glass. Its step scatters from glass to glass by 0.6 to 1.2 V, depending on the layer, so only the mean of many is a prediction. A state's shares are as the DFT code divides it among the atoms, and another division would give other shares.", "zero_of_the_shifts": "The blank only adds HfO₂ to HfO₂, which should shift nothing, yet its vacuum step lies 0.21 ± 0.05 V from that of the stack with no layer, for an unknown cause. So the zero of these shifts is unsure by about that much, and those from the blank were mostly more negative than the measured ones.", "threshold_shift_of_all_cells_V": {"mean": 0.027, "standard_error": 0.071, "cells": 127, "mean_from_the_stack_with_no_layer": 0.244}, "r2SCAN": {"vacuum_step_hafnia_less_silica_eV": -2.043, "slab_gap_eV": 3.075, "highest_filled_state_shares": {"O": 0.96, "Si": 0.03, "Hf": 0.0, "Ti": 0.0, "Al": 0.02}, "lowest_empty_state_shares": {"O": 0.24, "Si": 0.01, "Hf": 0.07, "Ti": 0.68, "Al": 0.0}, "threshold_shift_V": 0.405, "largest_force_left_eV_per_angstrom": 0.08, "dopants": {"Al": {"effective_coordination_number": 3.95, "oxygen_bond_angstrom": 1.805, "share_of_its_oxygens_on_Si": 0.78, "share_of_its_oxygens_on_Hf": 0.44}, "Ti": {"effective_coordination_number": 5.18, "oxygen_bond_angstrom": 1.937, "share_of_its_oxygens_on_Si": 0.36, "share_of_its_oxygens_on_Hf": 0.73}}, "Si_O_Si_bridges": 38, "oxygens_on_one_Si": 20, "O_O_bonds": 0}, "HSE06_on_that_structure": {"vacuum_step_hafnia_less_silica_eV": -2.151, "slab_gap_eV": 4.34}, "structure_from_the_learned_potentials": {"cell_angstrom": [10.5, 10.5, 28.0], "elements": "O O Si O Si O Si O O O O Si O Si O O Si O O O O O O Si O O O O Si O O O Si Si Si O O Si O O Si O Si O O Si Si O O Si O Si Si O Si Si O O O O O O O O O O O Si O O Si Si O O Hf Hf O O O Hf Hf O O O O Hf Hf O Hf O Hf Hf O O O O O O O Hf Hf O O O O O O O O O Hf Hf O O O Hf Hf O O Hf O Hf O O O O Hf O Hf Hf O Hf Hf O O O O O Hf O Hf O O O Ti Al O O O Al O O O Ti O", "tags": "00001100111011010101000000110000100001011011001110101111010001100100101011122122111212212221211121221111211112211212122221222111222112221212122111111111111", "positions_angstrom": [[2.664, 7.051, 7.666], [5.564, 3.476, 8.138], [6.219, 0.589, 7.168], [2.446, 10.055, 9.078], [2.856, 8.81, 14.762], [8.825, 1.0, 10.593], [6.163, 3.412, 6.637], [1.375, 8.033, 5.633], [7.048, 10.396, 12.883], [6.819, 6.714, 10.284], [7.068, 9.076, 15.385], [8.824, 4.387, 7.455], [5.514, 6.05, 12.424], [6.231, 8.413, 16.604], [7.292, 1.156, 8.28], [0.826, 5.252, 10.48], [5.41, 6.345, 6.144], [4.207, 6.94, 10.087], [6.736, 7.254, 5.834], [1.43, 7.682, 9.905], [0.376, 8.959, 7.885], [8.032, 5.595, 8.135], [9.531, 3.603, 8.695], [0.558, 3.048, 8.717], [3.46, 4.846, 8.716], [6.916, 9.828, 6.433], [4.068, 7.896, 14.274], [6.772, 2.225, 10.939], [0.179, 8.973, 6.286], [4.008, 6.889, 5.45], [3.392, 2.081, 8.738], [5.607, 4.732, 5.82], [0.631, 3.893, 11.311], [7.649, 8.38, 6.625], [3.836, 6.4, 8.593], [9.908, 4.815, 6.315], [5.872, 1.86, 6.171], [0.336, 6.772, 10.648], [5.21, 6.528, 7.742], [0.241, 7.009, 12.233], [2.822, 3.789, 13.575], [7.77, 8.082, 8.235], [5.472, 7.023, 11.125], [9.381, 6.966, 9.983], [9.162, 8.438, 5.988], [3.307, 0.58, 8.115], [7.986, 6.819, 9.192], [5.696, 6.937, 16.103], [9.598, 3.734, 11.804], [0.934, 4.253, 6.209], [1.63, 8.746, 13.702], [4.21, 3.451, 9.001], [7.35, 1.026, 9.901], [6.597, 10.159, 10.297], [1.118, 9.173, 9.323], [5.892, 10.022, 11.774], [0.987, 2.714, 5.588], [4.44, 3.434, 10.596], [1.383, 4.032, 7.738], [1.86, 5.415, 5.576], [4.829, 0.07, 7.864], [1.01, 2.756, 10.222], [5.715, 1.599, 15.621], [2.594, 0.757, 6.66], [7.766, 3.491, 6.656], [9.972, 8.872, 16.796], [0.278, 0.039, 5.78], [2.464, 6.873, 6.046], [5.429, 8.495, 11.807], [0.528, 1.597, 7.969], [0.24, 7.941, 13.535], [1.073, 1.298, 6.439], [7.404, 3.002, 13.466], [4.935, 9.214, 17.132], [9.157, 5.026, 18.321], [2.41, 8.734, 22.13], [0.939, 8.737, 20.736], [4.775, 4.014, 18.759], [8.91, 8.745, 20.529], [2.412, 1.732, 22.129], [8.843, 9.046, 18.4], [0.277, 5.061, 16.903], [2.73, 10.237, 18.651], [1.264, 10.485, 22.55], [7.236, 8.14, 17.821], [2.411, 5.23, 22.127], [10.327, 3.483, 21.014], [8.183, 3.438, 17.081], [7.664, 5.235, 22.114], [3.709, 6.982, 22.5], [5.074, 6.984, 21.024], [2.892, 5.225, 18.719], [3.708, 10.483, 22.505], [1.883, 3.527, 18.67], [8.499, 1.272, 15.682], [0.528, 2.024, 17.008], [8.91, 1.734, 20.532], [7.921, 0.266, 18.223], [0.942, 5.232, 20.731], [5.072, 10.484, 21.026], [5.62, 5.307, 17.509], [10.463, 0.249, 18.898], [3.036, 1.986, 17.062], [9.885, 6.96, 18.67], [3.656, 8.738, 20.544], [3.217, 5.279, 13.935], [7.322, 5.579, 18.237], [5.813, 4.506, 15.55], [2.222, 3.038, 14.901], [6.186, 8.735, 20.73], [5.075, 3.483, 21.023], [4.923, 6.134, 14.297], [10.491, 7.084, 14.857], [6.188, 1.732, 20.737], [9.86, 3.318, 19.009], [10.329, 6.984, 21.012], [0.566, 7.232, 16.802], [8.961, 6.987, 22.482], [6.518, 10.482, 22.548], [7.663, 8.735, 22.115], [8.914, 5.236, 20.529], [8.268, 10.251, 14.422], [1.264, 3.484, 22.55], [8.959, 10.487, 22.492], [3.66, 1.731, 20.543], [9.475, 1.132, 12.998], [3.803, 1.625, 15.311], [4.134, 2.812, 13.311], [7.666, 1.733, 22.12], [10.326, 10.487, 21.017], [3.708, 3.48, 22.499], [7.115, 2.895, 15.432], [9.137, 1.733, 17.789], [6.188, 5.235, 20.729], [6.519, 3.488, 22.545], [1.266, 6.981, 22.545], [3.07, 4.892, 16.761], [8.959, 3.486, 22.485], [3.403, 8.498, 18.169], [3.66, 5.23, 20.543], [1.754, 1.402, 18.597], [0.942, 1.735, 20.735], [6.52, 6.986, 22.543], [1.974, 7.011, 18.409], [8.431, 2.404, 12.134], [9.756, 10.407, 11.73], [2.349, 8.277, 16.265], [3.246, 10.361, 14.86], [4.739, 0.624, 11.904], [5.026, 2.333, 11.758], [0.293, 9.803, 10.545], [1.671, 3.723, 12.491], [4.596, 6.778, 18.723], [1.647, 3.625, 16.686], [9.609, 9.138, 13.17]]}, "structure_after_r2SCAN": {"cell_angstrom": [10.5, 10.5, 28.0], "elements": "O O Si O Si O Si O O O O Si O Si O O Si O O O O O O Si O O O O Si O O O Si Si Si O O Si O O Si O Si O O Si Si O O Si O Si Si O Si Si O O O O O O O O O O O Si O O Si Si O O Hf Hf O O O Hf Hf O O O O Hf Hf O Hf O Hf Hf O O O O O O O Hf Hf O O O O O O O O O Hf Hf O O O Hf Hf O O Hf O Hf O O O O Hf O Hf Hf O Hf Hf O O O O O Hf O Hf O O O Ti Al O O O Al O O O Ti O", "tags": "00001100111011010101000000110000100001011011001110101111010001100100101011122122111212212221211121221111211112211212122221222111222112221212122111111111111", "positions_angstrom": [[2.664, 7.051, 7.666], [5.564, 3.476, 8.138], [6.219, 0.589, 7.168], [2.446, 10.055, 9.078], [2.706, 9.065, 14.613], [8.829, 1.05, 10.598], [6.163, 3.412, 6.637], [1.375, 8.033, 5.633], [7.252, 10.374, 12.834], [6.806, 6.768, 10.28], [6.836, 9.368, 15.287], [8.824, 4.387, 7.455], [5.478, 6.175, 12.388], [5.974, 8.688, 16.465], [7.292, 1.156, 8.28], [0.737, 5.245, 10.358], [5.41, 6.345, 6.144], [4.19, 7.006, 10.065], [6.736, 7.254, 5.834], [1.425, 7.705, 9.896], [0.376, 8.959, 7.885], [8.032, 5.595, 8.135], [9.531, 3.603, 8.695], [0.558, 3.048, 8.717], [3.46, 4.846, 8.716], [6.916, 9.828, 6.433], [3.958, 8.171, 14.214], [6.847, 2.34, 10.789], [0.179, 8.973, 6.286], [4.008, 6.889, 5.45], [3.392, 2.081, 8.738], [5.607, 4.732, 5.82], [0.534, 3.928, 11.251], [7.649, 8.38, 6.625], [3.836, 6.4, 8.593], [9.908, 4.815, 6.315], [5.872, 1.86, 6.171], [0.315, 6.776, 10.574], [5.21, 6.528, 7.742], [0.235, 6.96, 12.168], [2.751, 4.027, 13.459], [7.77, 8.082, 8.235], [5.457, 7.149, 11.085], [9.355, 7.008, 9.963], [9.162, 8.438, 5.988], [3.307, 0.58, 8.115], [7.968, 6.822, 9.182], [5.532, 7.182, 15.99], [9.51, 3.779, 11.801], [0.934, 4.253, 6.209], [1.554, 8.853, 13.506], [4.21, 3.451, 9.001], [7.359, 1.072, 9.873], [6.572, 10.25, 10.311], [1.102, 9.2, 9.324], [5.976, 10.126, 11.839], [0.987, 2.714, 5.588], [4.498, 3.433, 10.599], [1.383, 4.032, 7.738], [1.86, 5.415, 5.576], [4.829, 0.07, 7.864], [0.947, 2.743, 10.236], [5.511, 1.878, 15.669], [2.594, 0.757, 6.66], [7.766, 3.491, 6.656], [9.526, 9.235, 16.33], [0.278, 0.039, 5.78], [2.464, 6.873, 6.046], [5.412, 8.617, 11.784], [0.528, 1.597, 7.969], [0.194, 8.003, 13.369], [1.073, 1.298, 6.439], [6.942, 2.966, 13.169], [4.654, 9.492, 16.928], [8.891, 5.347, 18.059], [2.126, 9.082, 21.902], [0.655, 9.085, 20.508], [4.533, 4.283, 18.638], [8.626, 9.093, 20.301], [2.127, 2.08, 21.901], [8.56, 9.395, 18.153], [0.163, 5.427, 16.779], [2.517, 10.588, 18.457], [0.98, 10.833, 22.322], [6.928, 8.476, 17.746], [2.126, 5.578, 21.899], [10.043, 3.831, 20.786], [8.057, 3.78, 16.742], [7.38, 5.583, 21.886], [3.424, 7.33, 22.271], [4.789, 7.332, 20.796], [2.576, 5.606, 18.522], [3.423, 10.831, 22.276], [1.657, 3.859, 18.508], [8.329, 1.529, 15.502], [0.338, 2.385, 16.817], [8.626, 2.082, 20.304], [7.676, 0.616, 18.003], [0.658, 5.58, 20.503], [4.787, 10.832, 20.798], [5.32, 5.522, 17.319], [10.22, 0.569, 18.646], [2.836, 2.331, 16.923], [9.571, 7.355, 18.364], [3.372, 9.086, 20.315], [3.074, 5.546, 13.76], [7.046, 5.814, 18.011], [5.635, 4.739, 15.371], [2.086, 3.336, 14.793], [5.902, 9.083, 20.502], [4.79, 3.831, 20.795], [4.778, 6.382, 14.185], [10.383, 7.206, 14.718], [5.904, 2.08, 20.509], [9.6, 3.664, 18.776], [10.045, 7.332, 20.784], [0.307, 7.579, 16.611], [8.677, 7.335, 22.254], [6.234, 10.83, 22.32], [7.379, 9.083, 21.887], [8.63, 5.584, 20.3], [8.373, 10.276, 14.527], [0.979, 3.832, 22.322], [8.675, 10.835, 22.264], [3.376, 2.079, 20.315], [9.487, 1.216, 12.983], [3.638, 1.871, 15.19], [4.06, 3.039, 13.32], [7.381, 2.081, 21.891], [10.041, 10.835, 20.788], [3.424, 3.828, 22.271], [6.89, 3.092, 15.194], [8.925, 2.072, 17.558], [5.904, 5.583, 20.501], [6.235, 3.836, 22.316], [0.982, 7.329, 22.317], [2.952, 5.223, 16.615], [8.674, 3.834, 22.257], [3.147, 8.822, 18.005], [3.376, 5.578, 20.315], [1.553, 1.749, 18.429], [0.658, 2.083, 20.506], [6.236, 7.334, 22.315], [1.664, 7.391, 18.256], [8.379, 2.399, 12.084], [9.712, 10.439, 11.723], [2.088, 8.591, 16.101], [2.997, 10.638, 14.707], [4.948, 0.823, 12.125], [5.254, 2.544, 11.886], [0.251, 9.828, 10.529], [1.603, 3.85, 12.403], [4.301, 7.082, 18.527], [1.481, 3.92, 16.507], [9.564, 9.166, 13.06]]}, "run_times": ["melt and quench of 2 cells with the learned potential PET-MAD, 64 runs (155 atoms): 1,878 to 4,129 s each on 4 vCPUs (AMD EPYC, Intel Xeon).", "r²SCAN relaxation, 128 runs (155 atoms): 105 to 705 s each on 16 vCPUs (AMD EPYC, Intel Xeon).", "HSE06 single point, 4 runs (155 atoms): 358 to 824 s each on 16 vCPUs (AMD EPYC, Intel Xeon)."]}